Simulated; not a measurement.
{"material": "GaN with Zn on 37.5% of the cation sites and Mo on 12.5% of the cation sites, stress-free", "series": ["GaN with 3n Zn on cation sites and n Mo on cation sites, in a cell of 48 formula units, stress-free: the number n changes"], "method": "Plane-wave PAW DFT in our DFT code, with static nuclei, in a neutral periodic cell of 48 formula units, Ga24Zn18Mo6N48. Structures were searched with the learned potential PET-MAD, which also proposed the steps, and relaxed on r²SCAN+rVV10's forces at the k-point (¼, ¼, ¼). Values in r²SCAN, PBEsol and LDA are each relaxed again in that functional, on its own lattice, and HSE06's are single points on the r²SCAN+rVV10 structures. Energies, gaps and charges are taken on four k-points that include Γ, after a search for lower electronic states, which also tries spin in the main method, and in the others if the gap is narrow. A gap is between the last filled and the first empty level there, a defect's included. The smooth cutoff is centred at 570 eV, or 510 eV in HSE06. The cell's size and c/a are free, and it keeps its hexagonal shape. The cations are in one fixed quasi-random arrangement. Coordinations are Hoppe's effective ones, with their weighted bond lengths. The dopants' and vacancies' sites aren't searched again in the reversed state, so it can differ in energy. Uniform reversal is a climbing elastic band on which the columns of atoms along c are held in step. The atoms are otherwise free. A barrier is its top over the starting state. That top wasn't tested for a second unstable direction, so a lower way may lie beside it. The polarisation is half the charge that a reversal moves along c, by Berry phases. Those phases, and the images' and the reversed state's energies, are at (¼, ¼, ¼). The steepest slope is the field along c at which the band's own path would run downhill throughout. Nothing is relaxed in a field, so it only estimates the intrinsic coercive field. Real films switch by nuclei and moving walls, at lower fields. The free path holds no atoms, and its barrier depends on the cell's size. It was searched with PET-MAD, on which its way between the saddles rests. The other methods have only the saddle that is highest in the main one.", "known_errors": ["The checks against measurements give mean differences, for r²SCAN+rVV10 unless another method is named. Our marks were set beforehand. A value's is in brackets, and changes between compositions or stresses have to be within 50% of their size, with 80% going the right way.", "The polarisation, against the remanent one of AlScN, AlBN, AlYN, AlGdN, GaScN and ZnMgO films: 7% off on 15 values (mark 10%); the changes are 37% off; 6 of 6 go the right way. This met our marks.", "The steepest slope of a uniform reversal's energy against its polarisation, in stress-free cells, against alloy films' coercive fields: 4.0 times as large on 9 values (mark 50%). This missed our marks. In clamped AlScN it's 6 times. Films switch by nuclei and moving walls.", "That slope's relative changes, against those of coercive fields: the changes are 39% off; 12 of 14 go the right way. This met our marks.", "Barriers have no measured values. Other dopants weren't checked, nor the effects of vacancies.", "VASP's r²SCAN+rVV10 differs by 1% on 6 barriers (of 228 meV per formula unit on average).", "In undoped crystals, on 24 barriers (of 409 meV per formula unit on average), the differences from the RPA are 3% for r²SCAN+rVV10, 4% for r²SCAN, 8% for PBEsol, 4% for LDA and 2% for HSE06.", "The free path is searched twice, the second time harder, and the lower sound one is kept. ", "Our DFT code warns that the Berry phases' mesh is coarse, but 2×2×4 k-points changed 7 polarisations by 0.2% at most.", "Another quasi-random arrangement of the dopants changed 12 uniform barriers by 4% on average, and 19 meV per formula unit at most."], "doubts": ["Some of these results are doubtful; see the notes after them."], "starting_state": {"r²SCAN+rVV10": {"a_A": 3.233, "c_A": 5.231, "c_over_a": 1.618, "mean_u": 0.3782, "least_and_most_buckling_of_a_column_A": [0.49, 0.73], "volume_per_cation_site_A3": 23.68, "by_element": {"Ga": {"coordination": 3.8, "bond_A": 1.937, "bader_charge_e": 1.66}, "Zn": {"coordination": 3.7, "bond_A": 2.005, "bader_charge_e": 1.13}, "Mo": {"coordination": 3.9, "bond_A": 1.878, "bader_charge_e": 2.19}, "N": {"coordination": 3.7, "bond_A": 1.952, "bader_charge_e": -1.53}}, "moment_muB": 1.0}, "gap_eV": {"r²SCAN+rVV10": 0.0, "HSE06": 0.51}}, "uniform_reversal": {"by the layered hexagonal structure": {"motion": "Each buckled layer flattens, and buckles the other way.", "barrier_meV_per_formula_unit": {"r²SCAN+rVV10": 216.4, "HSE06": 219.5}, "no_polarisation": {"r²SCAN+rVV10": "The gap falls under 0.15 eV on this route.", "r²SCAN": "The gap falls under 0.15 eV on this route.", "PBEsol": "A Berry phase on this route couldn't be calculated.", "LDA": "The gap falls under 0.15 eV on this route."}, "reversed_state's_energy_meV_per_formula_unit": {"r²SCAN+rVV10": 12.0, "r²SCAN": 12.6, "PBEsol": 10.5, "LDA": 10.5}, "r²SCAN+rVV10": {"images": {"energy_meV_per_formula_unit": [0.0, 8.9, 34.7, 77.0, 142.1, 196.2, 214.9, 190.9, 136.8, 90.4, 51.1, 22.3, 12.0], "largest_force_left_eV_per_A": 2.05}}, "top": {"r²SCAN+rVV10": {"a_A": 3.34, "c_A": 4.737, "c_over_a": 1.418, "mean_u": 0.5, "least_and_most_buckling_of_a_column_A": [-0.01, 0.02], "volume_per_cation_site_A3": 22.88, "by_element": {"Ga": {"coordination": 3.8, "bond_A": 1.954, "bader_charge_e": 1.68}, "Zn": {"coordination": 3.6, "bond_A": 2.006, "bader_charge_e": 1.14}, "Mo": {"coordination": 3.8, "bond_A": 1.915, "bader_charge_e": 2.19}, "N": {"coordination": 3.7, "bond_A": 1.965, "bader_charge_e": -1.54}}, "moment_muB": 2.0}, "gap_eV": {"r²SCAN+rVV10": 0.19, "HSE06": 0.6}}}}, "lowest_free_path_found": {"search": "PET-MAD relaxed 10 paths, towards 1 reversed state. The one that was kept, by its r²SCAN+rVV10 top, began as the route by the layered hexagonal structure, taken as a moving front. It has 13 high summits in PET-MAD, of which r²SCAN+rVV10 refined 1.", "barrier_meV_per_formula_unit": {"r²SCAN+rVV10": 81.9, "r²SCAN": 75.6, "PBEsol": 74.4, "LDA": 81.3, "HSE06": 62.8}, "r²SCAN+rVV10": {"barrier_eV_per_cell": 3.93, "barrier_over_the_lowest_uniform_one": 0.38, "columns_at_the_top": {"under a fifth of the way": 7, "on their way": 5, "over four fifths of the way": 12}}, "top": {"r²SCAN+rVV10": {"a_A": 3.246, "c_A": 5.317, "c_over_a": 1.638, "mean_u": 0.5269, "least_and_most_buckling_of_a_column_A": [-0.73, 0.73], "volume_per_cation_site_A3": 24.26, "by_element": {"Ga": {"coordination": 3.8, "bond_A": 1.937, "bader_charge_e": 1.66}, "Zn": {"coordination": 3.5, "bond_A": 1.995, "bader_charge_e": 1.12}, "Mo": {"coordination": 3.8, "bond_A": 1.871, "bader_charge_e": 2.22}, "N": {"coordination": 3.6, "bond_A": 1.946, "bader_charge_e": -1.53}}, "moment_muB": 0.6}, "gap_eV": {"r²SCAN+rVV10": 0.0, "HSE06": 0.45}}}, "changes": {"from": "GaN, stress-free", "the barrier to uniform reversal by the layered hexagonal structure, in meV per formula unit": {"r²SCAN+rVV10": -273.8, "HSE06": -270.2, "methods_agree_on_the_sign": "yes among these, but there is no value in r²SCAN, PBEsol and LDA"}, "the barrier on the lowest free path found, in meV per formula unit": {"r²SCAN+rVV10": -44.3, "r²SCAN": -44.4, "PBEsol": -44.1, "LDA": -45.3, "HSE06": -53.6, "methods_agree_on_the_sign": "yes"}}, "r²SCAN+rVV10_structure_at_the_top_by_the_layered_hexagonal_structure": {"cell_A": [[10.019, 0.0, 0.0], [0.0, 11.569, 0.0], [0.0, 0.0, 9.474]], "fractional_positions": {"Ga": "0.0061 0.0000 0.9977; 0.1612 0.2403 0.9824; 0.0060 0.0013 0.4420; 0.1660 0.2475 0.4545; 0.9918 0.1630 0.7195; 0.1630 0.4142 0.7199; 0.9970 0.6752 0.1887; 0.9990 0.5021 0.4836; 0.9935 0.6655 0.7522; 0.3376 0.1657 0.2133; 0.5038 0.4150 0.2303; 0.5003 0.2479 0.4515; 0.5042 0.9152 0.2453; 0.5047 0.9153 0.6905; 0.8350 0.2503 0.9880; 0.6748 0.0017 0.4667; 0.8374 0.2531 0.4524; 0.6732 0.1632 0.7062; 0.8318 0.4100 0.7217; 0.6714 0.5021 0.9975; 0.8337 0.9104 0.2350; 0.6718 0.5015 0.4453; 0.8335 0.7418 0.4684; 0.6618 0.6713 0.7211", "Zn": "0.9972 0.1642 0.2201; 0.9886 0.4991 0.9519; 0.1680 0.7587 0.9892; 0.1764 0.9141 0.2224; 0.1608 0.7506 0.4467; 0.3364 0.9988 0.9916; 0.5061 0.2499 0.0000; 0.3338 0.0049 0.4478; 0.5023 0.7524 0.9670; 0.3354 0.6766 0.2490; 0.3313 0.5006 0.4633; 0.5052 0.7439 0.4651; 0.3300 0.6771 0.6868; 0.6720 0.1637 0.2375; 0.8387 0.4199 0.2165; 0.8245 0.7518 0.9702; 0.6600 0.6752 0.2153; 0.8265 0.9092 0.7000", "Mo": "0.1653 0.4244 0.2058; 0.1528 0.9139 0.7160; 0.3321 0.1662 0.7313; 0.4976 0.4176 0.7205; 0.3301 0.5022 0.9774; 0.6700 0.0017 0.9732", "N": "0.0006 0.9954 0.2187; 0.1728 0.2504 0.2146; 0.0016 0.1652 0.4898; 0.1612 0.4122 0.4469; 0.9975 0.9923 0.7229; 0.1680 0.2476 0.7216; 0.9980 0.1631 0.9495; 0.1620 0.4076 0.9781; 0.0124 0.5067 0.2228; 0.1626 0.7487 0.2154; 0.9980 0.6633 0.4721; 0.1672 0.9253 0.4995; 0.0031 0.4972 0.7145; 0.1521 0.7567 0.7224; 0.9982 0.6673 0.9685; 0.1682 0.9270 0.9404; 0.3423 0.0053 0.2201; 0.4968 0.2519 0.2307; 0.3344 0.1758 0.4942; 0.5065 0.4119 0.4905; 0.3332 0.0072 0.7215; 0.5000 0.2486 0.7210; 0.3331 0.1739 0.9497; 0.5035 0.4189 0.9606; 0.3403 0.4961 0.2043; 0.4952 0.7584 0.1904; 0.3330 0.6674 0.4706; 0.5103 0.9201 0.4695; 0.3294 0.4950 0.7367; 0.4950 0.7581 0.7417; 0.3252 0.6520 0.9645; 0.5125 0.9273 0.9635; 0.6692 0.9948 0.2061; 0.8361 0.2532 0.2194; 0.6686 0.1675 0.4786; 0.8321 0.4167 0.4894; 0.6625 0.0015 0.7320; 0.8308 0.2467 0.7213; 0.6704 0.1626 0.9612; 0.8229 0.4116 0.9492; 0.6622 0.5000 0.2224; 0.8334 0.7476 0.2319; 0.6685 0.6587 0.4957; 0.8379 0.9179 0.4605; 0.6518 0.4939 0.7219; 0.8342 0.7426 0.7066; 0.6673 0.6574 0.9410; 0.8333 0.9238 0.9740"}}, "notes_on_the_results": {"doubts": ["The single point of the wurtzite phase gave no value in VASP.", "The search for electronic states lowered the wurtzite phase by 0.13 eV a cell in r²SCAN+rVV10, 0.12 eV a cell in r²SCAN, 0.04 eV a cell in PBEsol and 0.33 eV a cell in HSE06. The lower energy is used, but the atoms weren't relaxed again in that state.", "In r²SCAN+rVV10 the wurtzite phase has almost no gap, for which these k-points are few.", "A force of 0.08 eV/Å is left in the top of the route by the layered hexagonal structure.", "In r²SCAN, PBEsol and LDA, the top of the route by the layered hexagonal structure didn't settle, so it has no value there.", "In images of the route by the layered hexagonal structure, our DFT code warned of changed_order and unconfirmed_state.", "The single point of the top of the route by the layered hexagonal structure gave no value in VASP.", "The search for electronic states lowered the top of the route by the layered hexagonal structure by 0.16 eV a cell in r²SCAN+rVV10 and 0.55 eV a cell in HSE06. The lower energy is used, but the atoms weren't relaxed again in that state.", "The single point of the free path's top gave no value in VASP.", "In r²SCAN+rVV10 the free path's top has almost no gap, for which these k-points are few.", "In the r²SCAN+rVV10 relaxation's own k-point and electronic state, the free path's top lies at 77.4 meV per formula unit, and not 81.9."]}, "run_times": ["one route's r²SCAN+rVV10 relaxations and elastic bands in our DFT code, with starts and steps from PET-MAD (96 atoms): 11,099 s on 8 vCPUs (AMD EPYC 9755).", "a search for paths with PET-MAD, and its r²SCAN+rVV10 saddles in our DFT code, 2 runs (96 atoms): 2,758 to 7,352 s each on 16 vCPUs (AMD EPYC 9755, Intel Xeon 6975P-C).", "r²SCAN+rVV10 single points in our DFT code, with a search for lower electronic states and Bader charges (96 atoms): 3,209 s on 8 vCPUs (AMD EPYC 9755).", "the phases, bands and saddle relaxed again in r²SCAN, in our DFT code, with steps from PET-MAD (96 atoms): 8,774 s on 8 vCPUs (AMD EPYC 9755).", "r²SCAN single points in our DFT code, with a search for lower electronic states (96 atoms): 5,107 s on 8 vCPUs (AMD EPYC 9755).", "the phases, bands and saddle relaxed again in PBEsol, in our DFT code, with steps from PET-MAD (96 atoms): 8,407 s on 8 vCPUs (AMD EPYC 9755).", "PBEsol single points in our DFT code, with a search for lower electronic states (96 atoms): 1,613 s on 8 vCPUs (AMD EPYC 9755).", "the phases, bands and saddle relaxed again in LDA, in our DFT code, with steps from PET-MAD (96 atoms): 7,095 s on 8 vCPUs (AMD EPYC 9755).", "LDA single points in our DFT code, with a search for lower electronic states (96 atoms): 1,256 s on 8 vCPUs (AMD EPYC 9755).", "HSE06 single points in our DFT code, with a search for lower electronic states (96 atoms): 371 s on one H100.", "r²SCAN+rVV10 single points in our DFT code, with a search for lower electronic states and Berry phases (96 atoms): 9,066 s on 8 vCPUs (AMD EPYC 9755).", "r²SCAN single points in our DFT code, with a search for lower electronic states and Berry phases (96 atoms): 11,162 s on 8 vCPUs (AMD EPYC 9755).", "PBEsol single points in our DFT code, with a search for lower electronic states and Berry phases (96 atoms): 5,526 s on 8 vCPUs (AMD EPYC 9755).", "LDA single points in our DFT code, with a search for lower electronic states and Berry phases (96 atoms): 3,486 s on 8 vCPUs (AMD EPYC 9755)."]}